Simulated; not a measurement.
{"reaction": "[B(nPr)3]2 → 2 B(nPr)3", "what": "Splitting the dimer of tripropylborane, in the gas", "ligands": {"nPr": "propyl"}, "about": "Each species is calculated as one uncharged molecule in vacuum, in its lowest form found, whatever its form in a real solid, liquid or vapour. Molecules are chosen to fill series, and some have never been made.", "series": ["Splitting the dimer of M(nPr)3, in the gas", "Splitting the dimer of BZ3, in the gas"], "method": {"program": "The DFT code, in Gaussian basis sets, with all electrons and scalar relativity (X2C).", "structures": "Shapes, conformers and spins were searched with the learned potential OrbMol-v2. The lowest few of each spin were then relaxed in PBE0-D3(BJ), which also gave the harmonic vibrations. That used x2c-TZVPPall on C and H, and the energies' basis on other atoms.", "energies": "Single points on those structures, each with a search for lower electronic states, in x2c-TZVPPall (quadruple zeta from K on) with added diffuse functions, and with no counterpoise correction. Open shells are unrestricted, and so is a singlet where that lowers it. Each species has the spin that is lowest in ωB97M-V, which is the main method. ωB97M(2) is a double hybrid.", "thermal_terms": "An ideal gas at 1 bar, of rigid rotors with PBE0-D3(BJ)'s unscaled harmonic vibrations. The entropy of modes under about 100 cm⁻¹ is damped by Grimme's formula. Only one conformer counts, so entropies and free energies of floppy molecules are rough. All the methods share these terms, and the spin–orbit shift.", "charges_and_bond_orders": "Intrinsic charges and spin populations come from the DFT code's own form of intrinsic atomic orbitals, and bond orders are Wiberg–Mayer indices in similar orbitals.", "spin_orbit_coupling": "Only degenerate radicals' first-order lowering is counted, from their PBE0 orbitals, or for a free atom from the DFT code's built-in PBE atom."}, "check_against_measurements": "This reaction counts as unchecked, as the check had too few cases like it. On 20 measured enthalpies of splitting dimers (halides of Li, Na, K, Al, Ga, In, Sn and Fe, and Al2Me6), ωB97M-V is off by a mean of 5 kJ/mol (3.1%), and passes the marks that were set beforehand.", "check_of_the_search": "Of 139 random reactions that were searched again, with 2.5 times the effort and other random starts, 0 of 263 species and 2 of 32 saddles came out over 4 kJ/mol lower. The largest fall in a barrier was 41 kJ/mol (13%). The reaction enthalpies moved by a mean of 0.1 kJ/mol (0.04%). That leaves out 1 whose repeat hadn't ended.", "products_less_reactants": {"enthalpy_at_298_K_kJ_per_mol": {"ωB97M-V": 37.7, "PBE0-D3(BJ)": 36.2, "r²SCAN-D4": 34.6, "ωB97M(2)": 33.3}, "agreement": "The 4 values agree on its sign. They span 4 kJ/mol, or 12% of ωB97M-V's.", "its_parts_kJ_per_mol": {"ωB97M-V electronic energy": 41.2, "spin–orbit shift": 0.0, "PBE0-D3(BJ) zero-point energy": 0.7, "heating to 298 K": -4.2}, "PBE0-D3(BJ)_entropy_at_298_K_J_per_mol_K": 185, "ωB97M-V_Gibbs_energy_at_1_bar_kJ_per_mol": {"298 K": -18, "500 K": -60, "700 K": -102}, "D3(BJ)_dispersion's_part_of_PBE0's_value_kJ_per_mol": 28.6}, "ceilings_on_the_rate": {"method": "A rough ceiling, as no path was searched: the equilibrium constant, times the rate at which the two products would rejoin if every collision of hard spheres 5 Å across did so, and at most kT/h. A barrier to rejoining, a change of spin or the need to line up makes the real rate lower, perhaps by powers of ten. It's the forward rate alone, in the high-pressure limit, so a small molecule at a reactor's pressure can be far slower, and a surface far faster. The rates aren't checked against measurements, and an error of 10 kJ/mol changes one 8-fold at 300 °C. The methods share their entropies, whose error can be tenfold too, and isn't in the spread.", "200 °C": "In every method it's at the cap that kT/h sets, 10^13.0 per s, so the energies don't limit it.", "300 °C": "In every method it's at the cap that kT/h sets, 10^13.1 per s, so the energies don't limit it.", "400 °C": "In every method it's at the cap that kT/h sets, 10^13.1 per s, so the energies don't limit it."}, "species": [{"species": "[B(nPr)3]2", "name": "tripropylborane dimer", "formula": "C18H42B2", "spin": "singlet", "starts_relaxed": {"by the learned potential": 104, "by DFT, until clearly higher": 3}, "in_PBE0-D3(BJ)": {"bonds_to_the_centre": [{"ligand": "nPr", "count": 6, "distances_Å": {"B–C": 1.571}, "bond_order": 1.02, "relaxed_force_constant_N_per_m": 358, "ligand's_intrinsic_charge_e": -0.12}], "angles_degrees": {"C–B–C": [120]}, "distance_between_the_centres_Å": 3.908, "bond_order_between_the_centres": 0.0, "centre's_charge_e": {"intrinsic": 0.36, "Bader": 1.99}, "dipole_moment_D": 0.0, "highest_filled_level_eV": -7.88, "orbital_gap_eV": 7.6, "zero_point_energy_kJ_per_mol": 1498.3, "entropy_at_298_K_J_per_mol_K": 786, "strongest_harmonic_infrared_bands_[cm⁻¹,km/mol]": [[1306, 178], [1374, 185], [3038, 354], [3070, 88], [3111, 523]], "atoms_Å": "B 0.000 0.000 0.000; C 1.745 -1.776 -3.127; C 0.603 -1.212 -2.300; C 1.067 -0.574 -1.000; H 1.391 -2.232 -4.054; H 2.292 -2.540 -2.567; H 2.461 -0.993 -3.392; H 0.049 -0.479 -2.895; H -0.113 -2.011 -2.081; H 1.697 -1.283 -0.443; H 1.768 0.246 -1.220; C -3.971 0.467 0.081; C -2.539 0.595 0.570; C -1.525 -0.027 -0.378; H -4.099 0.952 -0.890; H -4.681 0.921 0.776; H -4.251 -0.582 -0.042; H -2.299 1.652 0.721; H -2.453 0.131 1.557; H -1.785 -1.082 -0.560; H -1.630 0.416 -1.379; C 2.220 1.147 3.121; C 1.905 0.436 1.816; C 0.467 0.633 1.360; H 2.067 2.225 3.026; H 3.253 0.983 3.434; H 1.568 0.794 3.924; H 2.592 0.780 1.037; H 2.105 -0.635 1.933; H -0.223 0.336 2.160; H 0.262 1.712 1.252; B -1.415 -3.500 1.007; C -3.162 -1.725 4.134; C -2.019 -2.290 3.308; C -2.483 -2.927 2.007; H -2.808 -1.270 5.062; H -3.707 -0.961 3.574; H -3.878 -2.507 4.398; H -1.467 -3.024 3.903; H -1.303 -1.492 3.090; H -3.112 -2.217 1.450; H -3.184 -3.748 2.227; C 2.556 -3.968 0.928; C 1.124 -4.096 0.438; C 0.109 -3.474 1.386; H 2.683 -4.453 1.899; H 3.266 -4.422 0.233; H 2.836 -2.918 1.050; H 0.884 -5.154 0.288; H 1.038 -3.633 -0.549; H 0.370 -2.419 1.567; H 0.214 -3.917 2.387; C -3.635 -4.650 -2.113; C -3.320 -3.938 -0.809; C -1.882 -4.135 -0.352; H -3.482 -5.728 -2.017; H -4.668 -4.486 -2.427; H -2.983 -4.298 -2.917; H -4.008 -4.282 -0.030; H -3.520 -2.867 -0.927; H -1.192 -3.839 -1.153; H -1.677 -5.214 -0.243"}}, {"species": "B(nPr)3", "name": "tripropylborane", "formula": "C9H21B", "spin": "singlet", "starts_relaxed": {"by the learned potential": 48, "by DFT, until clearly higher": 2}, "in_PBE0-D3(BJ)": {"bonds_to_the_centre": [{"ligand": "nPr", "count": 3, "distances_Å": {"B–C": 1.575}, "bond_order": 1.01, "relaxed_force_constant_N_per_m": 352, "ligand's_intrinsic_charge_e": -0.12}], "angles_degrees": {"C–B–C": [119, 120, 121]}, "centre's_charge_e": {"intrinsic": 0.36, "Bader": 1.98}, "dipole_moment_D": 0.3, "highest_filled_level_eV": -7.77, "orbital_gap_eV": 7.46, "zero_point_energy_kJ_per_mol": 749.5, "entropy_at_298_K_J_per_mol_K": 485, "strongest_harmonic_infrared_bands_[cm⁻¹,km/mol]": [[1374, 88], [2975, 50], [3038, 165], [3109, 194], [3117, 79]], "atoms_Å": "B 0.000 0.000 0.000; C -3.761 1.305 0.414; C -2.650 0.299 0.163; C -1.259 0.908 0.267; H -3.717 2.124 -0.308; H -3.672 1.744 1.410; H -4.750 0.847 0.338; H -2.783 -0.150 -0.827; H -2.743 -0.526 0.875; H -1.187 1.779 -0.401; H -1.131 1.354 1.265; C 1.423 -2.719 1.157; C 1.011 -2.453 -0.282; C -0.188 -1.517 -0.369; H 2.289 -3.381 1.216; H 1.677 -1.791 1.674; H 0.607 -3.188 1.712; H 1.856 -2.030 -0.834; H 0.782 -3.405 -0.770; H -1.032 -1.940 0.190; H -0.565 -1.482 -1.406; C 1.742 1.618 2.275; C 1.654 1.930 0.790; C 1.422 0.676 -0.046; H 2.568 0.932 2.479; H 0.827 1.142 2.637; H 1.904 2.519 2.870; H 0.850 2.651 0.615; H 2.577 2.427 0.476; H 1.526 0.927 -1.117; H 2.227 -0.042 0.139"}}], "notes_on_the_results": {"remarks": ["The lowest dimer found is a loose pair, with no bonded bridge."]}, "run_times": ["search over shapes, conformers and spins, with the learned potential OrbMol-v2, 2 runs (31 to 62 atoms): 223 to 2,042 s each on 4 vCPUs (AMD EPYC).", "PBE0-D3(BJ) relaxations and vibrations, in the DFT code (62 atoms): 560 s on 32 vCPUs (AMD EPYC).", "single points in four functionals, with PBE0's charges and bond orders, in the DFT code (62 atoms): 380 s on 32 vCPUs (AMD EPYC).", "PBE0-D3(BJ) relaxations and vibrations, in the DFT code (31 atoms): 127 s on 16 vCPUs (AMD EPYC).", "single points in four functionals, with PBE0's charges and bond orders, in the DFT code (31 atoms): 112 s on 16 vCPUs (AMD EPYC)."]}